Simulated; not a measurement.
{"formula": "K4ZnAs2", "space_group": "R-3m", "property": "point defect", "of": {"defect": "interstitial As"}, "method": {"name": "r²SCAN+rVV10 supercell at one k-point, searched from several starting structures in PBEsol, corrected for its size, and set against HSE06's band edges", "program": "VASP 6.6.1, with our DFT code for the band edges and the permittivity, and pydefect 0.10.1 for the correction", "known_error": "This sort of defect wasn't checked systematically, but donors' levels deeper than 0.1 eV were 0.4 eV from measured ones on average, and anion vacancies' 0.6 eV, and localised holes were up to 0.8 eV too deep; formation energies were 0.5 eV off for Schottky and Frenkel pairs, nearly all in halides, and a like calculation of neutral oxygen vacancies was 0.8 eV off."}, "notes": ["Charges from +3 to −3 were calculated, in a supercell of 56 atoms whose images lie 11.4 Å apart. There, at one mean-value k-point, away from Γ, VASP relaxed 27 defect structures with PBEsol, and then, with r²SCAN+rVV10, the best at each charge that the defect held. A relaxation stops, often at its first step in the second functional, once it is predicted to gain under 4 meV more in the first or 8 meV in the second, and that gain is counted. One that runs out of steps may have up to 50 meV left. The size correction (after Kumagai and Oba) uses a static permittivity of 6.4 to 10.3 by axis.", "Only its likeliest places were calculated, so a lower one may have been missed. Only the nearest neighbours are listed, so longer bonds may be left out.", "The remaining notes are on the crystal's structure and ground state.", "The gap in r²SCAN+rVV10 is typically 20 to 30% too narrow, by our tests."], "caution": "Some of these results are doubtful; see the notes after them.", "structure": {"cell": {"a": 5.69, "c": 26.706}, "sites": [["K", "6c", 0, 0, 0.2085], ["K", "6c", 0, 0, 0.3829], ["Zn", "3a", 0, 0, 0], ["As", "6c", 0, 0, 0.0854]], "relaxed_in": "r²SCAN+rVV10", "starting_structure": "a measured one from the Crystallography Open Database"}, "values": {"host_band_gap_eV": 1.43, "stable_charges": [0], "further_charges_may_be_stable": true, "transition_levels": [], "formation_energy_with_fermi_level_at_valence_band_top_eV": {"+1": 1.04, "0": 0.95, "-1": 2.63}, "formation_energy_with_fermi_level_in_mid_gap_eV": 0.95, "growth_for_these_energies": {"favours_the_defect": "most", "chemical_potentials_from_elements_at_0_K_eV": {"As": -0.67}, "in_equilibrium_with": ["solid KZnAs from the Materials Project", "solid K₅As₄ from the Materials Project"]}, "opposite_growth": {"chemical_potentials_from_elements_at_0_K_eV": {"As": -1.95}, "in_equilibrium_with": ["elemental K", "solid KZn₁₃ from the Materials Project"], "adds_to_formation_energy_eV": 1.27}, "unpaired_electrons": {"0": 1}}, "ground_state": {"method": "r²SCAN+rVV10", "program": "our DFT code", "energy_above_hull_meV_per_atom": 0, "magnetic_order": "none"}, "notes_on_the_results": {"notes": ["Aligned by the mean electrostatic potential, HSE06's valence-band top lies 0.21 eV below r²SCAN+rVV10's, and its conduction-band bottom 0.13 eV above r²SCAN+rVV10's, whose gap is 1.09 eV with the supercell's settings. Unless it is said below, a deep level stays put while those edges move, so its depth changes by that edge's shift.", "The defect is neutral at every Fermi level, with no level in the gap. It isn't known whether the defect can turn positive, since no starting structure put a second hole into the first one's distortion. No negative state was found to be stable in the gap (though the crossing (0/−1) lies only 0.25 eV inside the conduction band).", "At a charge of −1, it has 1 Zn at 2.42 Å, 1 As at 2.56 Å and 5 K at 3.09 to 3.41 Å, and one As atom has moved 1.3 Å away from it. At a charge of 0 the defect has the localised hole. It is shared by two As, which close from 2.56 to 2.44 Å and hold 33% of its orbital each.", "At a charge of +1 it or the atoms near it can rearrange, but the best such structure that was found misses being stable by 0.08 eV where it comes nearest: it has 2 As at 2.54 Å, and one K atom has moved 1.0 Å away from it.", "From its element at 0 K, whatever else that would form, it costs 0.67 eV less.", "With the Fermi level at the valence-band top, the formation energy is 5.02 eV at a charge of −2 and 7.49 eV at −3. By these runs those charges are never stable, and in a larger cell the defect may not keep them."]}, "run_times": {"this_property": ["Our DFT code, r²SCAN single point, 2 runs (7 atoms): 5 s (32 k-points) and 8 s (196 k-points) on 4 vCPUs (AMD EPYC).", "Our DFT code, r²SCAN single point with band energies, 3 runs (7 atoms, 32 k-points): from 6 s (bands at 12 k-points) to 10 s (bands at 47 k-points) on 4 vCPUs (AMD EPYC), summing to 23 s.", "Our DFT code, HSE06 single point (7 atoms, 64 k-points): 46 s on 16 vCPUs (AMD EPYC).", "Our DFT code, r²SCAN single point with band energies (7 atoms, 108 k-points, bands at 4 k-points): 6 s on 4 vCPUs (AMD EPYC).", "Our DFT code, r²SCAN DFPT Γ-point phonons, permittivity and Born charges with their ground state (7 atoms, 108 k-points, further k-points of its own for the field's response): 30 s on 16 vCPUs (AMD EPYC).", "pydefect, finite-size charge corrections, 38 runs: 2 to 4 s each on 4 vCPUs, summing to 86 s.", "Its runs, timed or not, include those on the perfect crystal, and any on an element, but not those behind its hull of competing phases."]}}